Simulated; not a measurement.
{"material": "amorphous Y₀.₆Dy₀.₄O₁.₅ on 4H-SiC", "family": "amorphous insulators on GaN and silicon carbide", "design": {"channel": "4H-SiC", "host": "Y", "guest": "Dy", "share": 0.4, "nitrogen": 0}, "what": "one cell of amorphous Y₀.₆Dy₀.₄O₁.₅", "formula": "Dy16Y24O60", "method": "Quenched from the melt with the learned potential PET-MAD, which also gave the vibrations, and relaxed with its cell in r²SCAN (our DFT code). The gap with vibrations is from one snapshot, so its difference from the gap at rest is noisy. A gap is at Γ. It passes over one filled level for every 20 anions, and up to as many empty ones that are spread over fewer than ten atoms. The optical permittivity is from r²SCAN in VASP.", "check_against_measurements": {"summary": "Barriers for holes were compared with 18 photoemission values from three groups, mostly of simple oxides on GaN. A change of insulator within one group's values was 0.63 eV off, against 1.03 eV for predicting no change, but among the metal oxides alone it was hardly better than predicting no change. Barriers for electrons failed the same check (1.6 eV off, no better than no change), and oxynitrides, the interface's own dipole and the other properties are unchecked.", "properties": {"barrier for holes": {"bar": "missed, with an error in a change of 0.63 eV, where 0.5 was allowed and predicting no change gives 1.03", "least_change_taken_as_resolved": "0.65 eV"}}, "failed": {"barrier for electrons": "an error in a change of 1.63 eV, against a bar of 0.50 and 1.60 for predicting no change"}}, "known_limit": "Against 12 measured cases on GaN and SiC, ten of this method's conduction edges were within about 0.8 eV, as often high as low. MgO's was about 3 eV too low, and that of an oxide of Al and Ti 1.5 eV too high. So a change in the barrier for electrons between insulators was no better than predicting none. Where our DFT code holds a lanthanide's 4f shell in the core, it uses pslibrary's PAW files with an added f projector. That projector was set by agreement with VASP, so a repeat in VASP isn't wholly independent.", "caveats": ["The learned potential treated Dy as Y. DFT has Dy with its 4f shell in the core, so the edges leave out any 4f levels.", "By our own rule, a cell is partly crystallised if its cations' strongest Bragg peak is over half a perfect crystal's. Glassy ones have 0.15 to 0.4 of it, and some lie between.", "The hybrid's gaps of these glasses can miss those of real films by about 2 eV either way. Silica's is 9.9 eV against a measured 8.9 (Afanas'ev and Stesmans, 2000), and MgO's barriers on GaN are 2.3 eV for holes and 0.1 for electrons, against a measured 1.2 and 2.8 (Supardan and colleagues, 2019)."], "quench_ps": 13.8, "partly_crystallised": false, "density_g_cm3": 6.194, "optical_permittivity_zz": 3.792, "gap_ev": {"r2scan": 3.543, "hse06": 4.533, "dielectric_dependent_pbe0": 5.38, "dielectric_dependent_pbe0_with_vibrations": 5.408}, "cations": {"Dy": {"anions_around": 6.25, "median_bond_angstrom": 2.28}, "Y": {"anions_around": 6.292, "median_bond_angstrom": 2.294}}, "largest_force_left_ev_angstrom": 0.047, "structure_from_learned_potential": {"lattice_angstrom": [[11.536, 0.0, 0.0], [0.0, 11.536, 0.0], [0.0, 0.0, 11.536]], "sites_fractional": [["O", 0.4303, 0.5968, 0.3218], ["Dy", 0.834, 0.5469, 0.1507], ["Y", 0.577, 0.7568, 0.7349], ["Dy", 0.944, 0.3077, 0.6328], ["O", 0.6343, 0.4897, 0.4636], ["O", 0.387, 0.4097, 0.5717], ["O", 0.4632, 0.8341, 0.3624], ["Dy", 0.6863, 0.8347, 0.2208], ["Dy", 0.829, 0.8059, 0.884], ["Y", 0.5723, 0.4414, 0.6447], ["O", 0.2481, 0.0864, 0.165], ["O", 0.2228, 0.584, 0.9997], ["Dy", 0.1316, 0.0218, 0.5584], ["Y", 0.2467, 0.2926, 0.6424], ["O", 0.2456, 0.4221, 0.7854], ["O", 0.6905, 0.5461, 0.7398], ["O", 0.4292, 0.6218, 0.8292], ["O", 0.5246, 0.8502, 0.1142], ["Y", 0.5029, 0.2353, 0.4602], ["O", 0.2695, 0.8108, 0.1513], ["Y", 0.3856, 0.7323, 0.9941], ["Dy", 0.604, 0.9554, 0.9725], ["O", 0.003, 0.9361, 0.6661], ["O", 0.9436, 0.4298, 0.779], ["O", 0.7663, 0.0279, 0.561], ["Y", 0.1111, 0.0002, 0.2716], ["O", 0.7585, 0.0426, 0.2275], ["Y", 0.6645, 0.0929, 0.7019], ["O", 0.6838, 0.641, 0.2261], ["Dy", 0.853, 0.857, 0.5435], ["O", 0.0125, 0.162, 0.2106], ["O", 0.7786, 0.4753, 0.9893], ["Y", 0.8637, 0.596, 0.6881], ["O", 0.9096, 0.2559, 0.4503], ["O", 0.7686, 0.7713, 0.6905], ["O", 0.472, 0.8561, 0.8771], ["O", 0.23, 0.8248, 0.885], ["Dy", 0.0506, 0.3073, 0.3336], ["O", 0.6587, 0.7307, 0.9086], ["O", 0.5112, 0.9313, 0.6496], ["O", 0.5167, 0.0839, 0.838], ["Y", 0.3102, 0.4663, 0.3958], ["Y", 0.9437, 0.0592, 0.7966], ["O", 0.4762, 0.5646, 0.0528], ["Y", 0.3574, 0.4518, 0.9401], ["O", 0.7263, 0.8056, 0.4086], ["Dy", 0.8221, 0.0969, 0.3999], ["O", 0.7221, 0.1993, 0.0036], ["O", 0.9816, 0.1584, 0.9577], ["Dy", 0.6607, 0.2112, 0.1848], ["O", 0.1479, 0.3777, 0.4955], ["O", 0.9049, 0.4773, 0.542], ["Y", 0.5284, 0.2334, 0.9456], ["O", 0.9719, 0.6821, 0.8339], ["O", 0.7694, 0.8818, 0.057], ["O", 0.9904, 0.6456, 0.0894], ["O", 0.5037, 0.6473, 0.5991], ["O", 0.5082, 0.0946, 0.1], ["O", 0.9864, 0.915, 0.9211], ["Dy", 0.5484, 0.4899, 0.2135], ["O", 0.5193, 0.3927, 0.8447], ["O", 0.0841, 0.1787, 0.6708], ["O", 0.2052, 0.3467, 0.22], ["O", 0.2371, 0.9233, 0.3958], ["O", 0.4394, 0.3497, 0.3254], ["Y", 0.3713, 0.235, 0.1869], ["Y", 0.3284, 0.5802, 0.6709], ["Y", 0.0853, 0.5223, 0.8618], ["Y", 0.8906, 0.0277, 0.0805], ["O", 0.2667, 0.633, 0.5007], ["Dy", 0.1157, 0.5183, 0.1489], ["Y", 0.0765, 0.578, 0.4964], ["O", 0.0429, 0.3904, 0.0112], ["Dy", 0.864, 0.3171, 0.9238], ["O", 0.993, 0.0032, 0.4262], ["Dy", 0.4028, 0.9615, 0.205], ["O", 0.317, 0.2692, 0.9968], ["O", 0.5205, 0.33, 0.1098], ["Dy", 0.7828, 0.3988, 0.3987], ["Y", 0.2928, 0.7361, 0.3352], ["O", 0.597, 0.2542, 0.6227], ["Y", 0.5792, 0.6759, 0.4289], ["O", 0.831, 0.2118, 0.7523], ["O", 0.446, 0.0918, 0.3482], ["O", 0.3267, 0.1334, 0.5727], ["O", 0.1417, 0.6079, 0.693], ["O", 0.1669, 0.5873, 0.3145], ["O", 0.6782, 0.2288, 0.3797], ["Y", 0.1301, 0.2254, 0.0569], ["O", 0.011, 0.9066, 0.1579], ["O", 0.9547, 0.4547, 0.2775], ["O", 0.252, 0.901, 0.6428], ["Y", 0.6217, 0.5479, 0.9184], ["Y", 0.3691, 0.9666, 0.7802], ["Dy", 0.0989, 0.7975, 0.0331], ["O", 0.7603, 0.9835, 0.8357], ["Y", 0.4015, 0.9608, 0.4942], ["O", 0.7233, 0.3978, 0.2201], ["O", 0.9762, 0.7152, 0.5638], ["Y", 0.1068, 0.7914, 0.7343]]}, "structure_after_r2scan": {"lattice_angstrom": [[11.337, -0.304, 0.139], [-0.304, 11.565, 0.119], [0.139, 0.119, 11.654]], "sites_fractional": [["O", 0.436, 0.5975, 0.3194], ["Dy", 0.8349, 0.5448, 0.1502], ["Y", 0.5799, 0.7585, 0.7379], ["Dy", 0.9474, 0.3127, 0.6321], ["O", 0.6337, 0.4863, 0.4624], ["O", 0.3866, 0.4141, 0.5726], ["O", 0.476, 0.838, 0.3575], ["Dy", 0.6768, 0.8359, 0.2214], ["Dy", 0.8278, 0.8091, 0.8832], ["Y", 0.5734, 0.4392, 0.6452], ["O", 0.2423, 0.0848, 0.1667], ["O", 0.2275, 0.5848, 0.9966], ["Dy", 0.1328, 0.0324, 0.5625], ["Y", 0.2465, 0.2943, 0.6474], ["O", 0.2406, 0.4256, 0.7843], ["O", 0.6958, 0.5383, 0.7413], ["O", 0.4299, 0.6226, 0.827], ["O", 0.5187, 0.8513, 0.1116], ["Y", 0.4975, 0.2373, 0.4598], ["O", 0.2679, 0.804, 0.1454], ["Y", 0.3945, 0.7278, 0.9963], ["Dy", 0.6056, 0.9669, 0.9742], ["O", 0.0035, 0.939, 0.6738], ["O", 0.9449, 0.4313, 0.7794], ["O", 0.7646, 0.0247, 0.5606], ["Y", 0.1066, 0.9947, 0.2779], ["O", 0.7494, 0.0369, 0.2279], ["Y", 0.6635, 0.0948, 0.6984], ["O", 0.6879, 0.6412, 0.2233], ["Dy", 0.8579, 0.8601, 0.5438], ["O", 0.0064, 0.158, 0.2199], ["O", 0.7804, 0.4719, 0.9914], ["Y", 0.8695, 0.5974, 0.6907], ["O", 0.9042, 0.2551, 0.4561], ["O", 0.7748, 0.7695, 0.693], ["O", 0.4808, 0.8574, 0.8766], ["O", 0.2305, 0.8315, 0.8761], ["Dy", 0.0486, 0.3068, 0.3368], ["O", 0.6583, 0.7206, 0.9084], ["O", 0.5105, 0.9339, 0.6461], ["O", 0.5127, 0.0873, 0.8368], ["Y", 0.3109, 0.4666, 0.4], ["Y", 0.9437, 0.0638, 0.7998], ["O", 0.4757, 0.5585, 0.0513], ["Y", 0.3528, 0.4521, 0.9354], ["O", 0.7349, 0.8046, 0.4074], ["Dy", 0.8179, 0.0941, 0.3976], ["O", 0.7157, 0.1935, 0.0033], ["O", 0.9781, 0.1623, 0.9611], ["Dy", 0.6555, 0.2069, 0.1853], ["O", 0.1426, 0.3749, 0.5027], ["O", 0.904, 0.48, 0.5434], ["Y", 0.5173, 0.2323, 0.9478], ["O", 0.9732, 0.6874, 0.8374], ["O", 0.763, 0.8829, 0.0546], ["O", 0.9985, 0.6444, 0.089], ["O", 0.5134, 0.6468, 0.6012], ["O", 0.5007, 0.0939, 0.0974], ["O", 0.9846, 0.9248, 0.9302], ["Dy", 0.5488, 0.4886, 0.2114], ["O", 0.5126, 0.3898, 0.842], ["O", 0.0821, 0.179, 0.6759], ["O", 0.2039, 0.3472, 0.2173], ["O", 0.2455, 0.9159, 0.3815], ["O", 0.4354, 0.3512, 0.3273], ["Y", 0.3667, 0.2351, 0.192], ["Y", 0.3307, 0.5808, 0.6694], ["Y", 0.0838, 0.5292, 0.8659], ["Y", 0.8928, 0.0237, 0.0856], ["O", 0.2746, 0.6353, 0.4988], ["Dy", 0.1202, 0.5202, 0.1493], ["Y", 0.0789, 0.5821, 0.4986], ["O", 0.0424, 0.3926, 0.0146], ["Dy", 0.8633, 0.315, 0.9245], ["O", 0.9938, 0.0061, 0.4346], ["Dy", 0.3971, 0.9621, 0.204], ["O", 0.3146, 0.2681, 0.9982], ["O", 0.5224, 0.3265, 0.1111], ["Dy", 0.7808, 0.3938, 0.3994], ["Y", 0.3007, 0.7325, 0.329], ["O", 0.5979, 0.2555, 0.6174], ["Y", 0.5863, 0.6714, 0.4298], ["O", 0.8306, 0.2118, 0.7542], ["O", 0.445, 0.0969, 0.3409], ["O", 0.3219, 0.1423, 0.5597], ["O", 0.1402, 0.6096, 0.6911], ["O", 0.1698, 0.58, 0.3182], ["O", 0.6775, 0.2226, 0.3783], ["Y", 0.1263, 0.2288, 0.0625], ["O", 0.0084, 0.9022, 0.1623], ["O", 0.9534, 0.4484, 0.2751], ["O", 0.2539, 0.9086, 0.6332], ["Y", 0.6256, 0.5395, 0.9174], ["Y", 0.3712, 0.9595, 0.7803], ["Dy", 0.1001, 0.804, 0.0309], ["O", 0.7551, 0.9801, 0.8304], ["Y", 0.4034, 0.9577, 0.4892], ["O", 0.7197, 0.3962, 0.2233], ["O", 0.9858, 0.7229, 0.5632], ["Y", 0.1094, 0.7932, 0.726]]}, "run_times": ["r²SCAN and HSE06 on the channel's crystal in our DFT code (8 atoms): 8 s on 16 vCPUs (Intel Xeon).", "melt, quench and vibrations of the glass with PET-MAD, 6 runs (100 atoms): 1,323 to 1,391 s each on 4 vCPUs (AMD EPYC, Intel Xeon).", "r²SCAN relaxation of the glass in our DFT code, 6 runs (100 atoms): 88 to 778 s each on 16 vCPUs (AMD EPYC, Intel Xeon).", "levels of the glass in our DFT code, once with HSE06 and twice with dielectric-dependent PBE0, 6 runs (100 atoms): 237 to 447 s each on 16 vCPUs (AMD EPYC, Intel Xeon).", "melt and quench of the insulator on the channel with PET-MAD, 10 runs (275 atoms): 742 to 2,177 s each on 16 vCPUs (AMD EPYC, Intel Xeon).", "r²SCAN relaxation of the stack in our DFT code, 10 runs (371 atoms): 262 to 1,004 s each on 16 vCPUs (AMD EPYC, Intel Xeon)."]}